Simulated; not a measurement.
{"formula": "CaAgBiF6", "space_group": "P4_2nm", "property": "effective masses", "method": {"name": "r²SCAN without spin–orbit coupling or phonons, as the bare bands' conductivity masses, averaged over each edge's carriers at 300 K", "program": "The DFT code and BoltzTraP2 26.3.1"}, "notes": ["A carrier's mass is the harmonic mean over directions.", "The distance to the next band is the least at one k-point, among the states within 0.1 eV of the edge.", "Spin–orbit coupling on its heavy atoms can change the masses markedly.", "Values are capped at 50 mₑ. A heavier mass is only rough, and the interpolation's noise can make it far too light.", "Coordinates of k are in the reciprocal axes of the conventional cell.", "The remaining notes are on the crystal's structure and ground state.", "r²SCAN puts Cu's and Ag's filled d levels too high, so such a compound's gap is typically 1 to 2 eV too narrow, and can close.", "With spin–orbit coupling a gap in r²SCAN is usually too narrow, so it needn't be nearer the real one than the gap without."], "caution": "Some of these results are doubtful; see the notes after them.", "values": {"electron_mass_mₑ": 2.3, "electron_masses_by_direction_mₑ": {"in the ab plane": 1.7, "along c": 8.5}, "electron_density_of_states_mass_mₑ": 5.7, "effective_density_of_conduction_states_at_300_K_per_cm3": 3.4e+20, "conduction_bottom_at": "near k = (0.5, 0.04, 0.47)", "distance_to_the_next_conduction_band_eV": 0.0, "hole_mass_mₑ": 12, "hole_masses_by_direction_mₑ": {"in the ab plane": 8.0, "along c": "over 50"}, "hole_density_of_states_mass_mₑ": 21, "effective_density_of_valence_states_at_300_K_per_cm3": 2.4e+21, "valence_top_at": "near k = (0.29, 0.29, 0)", "distance_to_the_next_valence_band_eV": 0.0}, "structure": {"cell": {"a": 5.298, "c": 11.082}, "sites": [["Ag", "2a", 0, 0, 0], ["Ca", "2a", 0, 0, 0.3338], ["Bi", "2a", 0, 0, 0.6653], ["F", "4c", 0.1846, 0.1846, 0.4969], ["F", "4c", 0.1998, 0.1998, 0.1816], ["F", "4c", 0.1999, 0.1999, 0.8156]], "relaxed_in": "r²SCAN", "starting_structure": "a calculated one from the Alexandria database"}, "ground_state": {"method": "r²SCAN", "program": "dft", "energy_above_hull_meV_per_atom": 88, "magnetic_order": "none"}, "notes_on_the_results": {"notes": ["Holes, whose edge lies at a point near k = (0.29, 0.29, 0): 7.96 mₑ in the ab plane and 150 along c, with a harmonic mean of 11.6. Their density-of-states mass, with all bands and valleys, is 21.1 mₑ. At the edge's own wavevector, the next band lies 0.13 eV lower. Among the states within 0.1 eV of the edge, that vertical distance falls to zero.", "HSE06 puts the valence top near k = (0.31, 0.3, 0.5), so the holes' masses may differ from these."], "on_the_method": {"known_error": "We have no test on bands as narrow as its holes', whose masses depend strongly on the functional, and whose real carriers often hop as small polarons."}}, "run_times": {"this_property": ["r²SCAN single point with band energies, 3 runs (18 atoms, 32 k-points): from 15 s (bands at 2 k-points) to 34 s (bands at 30 k-points) on 4 vCPUs (AMD EPYC), summing to 72 s.", "r²SCAN single point with band energies, 4 runs (18 atoms, 32 k-points): from 19 s (bands at 167 k-points) to 44 s (bands at 320 k-points) on 16 vCPUs (AMD EPYC), summing to 2.2 min.", "BoltzTraP2, band interpolation and Boltzmann transport (18 atoms, 6 bands, 385 irreducible k-points): 11 s on 4 vCPUs (AMD EPYC).", "Together these used 40 vCPU-minutes."]}}